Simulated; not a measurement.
{"guest": "Al", "face": "Rh(100)", "about": "Al in place of Rh, from the face inwards. That bears on whether it gathers at the face of a growing film of Rh, or is buried in it.", "method": "Plane-wave PAW DFT in VASP 6.6.1, with its usual datasets at 450 eV. rev-vdW-DF2 made the structures, from the proposals of the learned potential PET-MAD. RPBE, BEEF-vdW and r²SCAN+rVV10 are single points on those, with all lengths scaled to each one's own lattice. The face is an ideal one, in a small cell with no other defect, and energies are electronic unless they say otherwise. The slab is Rh48, 9.4 Å thick with its lowest 16 atoms held, in a cell of 0.58 nm² by 23 Å. Its k-mesh is 3×3 for structures and 5×5 for energies, which are extrapolated from a Gaussian smearing of 0.2 eV, and have a dipole correction. The slab's runs have no spin, and each state was tested for a magnet from one start in rev-vdW-DF2. Against rev-vdW-DF2's, lengths are +1.2% in RPBE, +1.2% in BEEF-vdW, -0.3% in r²SCAN+rVV10. The guest is counted from solid Al, and the atom that it replaces from solid Rh.", "search": "One Rh atom was replaced in each of 3 of its planes. At each site, PET-MAD relaxed 32 starts up to 1.5 Å off the site, and DFT the lowest one or two that stayed within 2.4 Å of it and left the other atoms on theirs. Any structure in which whole planes of the film had slid was set aside, even if lower, since these values are for the unfaulted film. The guest may be lower between the atoms, on top of the face, or where a neighbour has filled the site, none of which is sought here, and nor is any barrier.", "known_errors": ["Our check against measurements, mostly quoted ones, had only lone atoms in pure metals, with no halogen and only two on a lattice site. It added the interstitials' zero-point energies. For the deepest H's energy against the enthalpy of solution in the bulk, in 14 cases (H), rev-vdW-DF2 was off by a mean 0.11 eV (24% of their mean size), and by 21% in the changes between them, which met our mark. The first figure is 42% in RPBE, 52% in BEEF-vdW and 23% in r²SCAN+rVV10. For the face's state against the deepest, beside the enthalpy of segregation, in 15 cases (C, S, Si and H), rev-vdW-DF2 was off by a mean 0.29 eV (23% of their mean size), and by 56% in the changes between them, which missed our mark. The first figure is 25% in RPBE, 25% in BEEF-vdW and 30% in r²SCAN+rVV10. Those on a lattice site were off by 0.70 eV (50%) and 0.75 eV (79%), against measurements that we had marked beforehand as weak.", "In random samples, the differences between a case's states and tops moved by a mean 0.01 eV (1% of their mean size) and at most 0.10 eV, in 174 cases, with two more k-points each way in rev-vdW-DF2. Lone atoms' formation energies then moved by a mean 0.01 eV (1% of their mean size) and at most 0.14 eV, in 171 cases. The Bader charges' grid wasn't tested.", "Our DFT code, a second code with its own datasets, differed on the energies between states and tops by a mean 0.02 eV (1% of their mean size) and at most 0.14 eV, in 122 cases, and in r²SCAN+rVV10 by a mean 0.02 eV (1% of their mean size) and at most 0.15 eV, in 122 cases. It didn't repeat the formation energies.", "On lattice sites, a larger slab moved those differences in rev-vdW-DF2 by a mean 0.11 eV (13% of their mean size) and at most 0.53 eV, in 18 cases, and the formation energies by a mean 0.09 eV (5% of their mean size) and at most 0.59 eV, in 20 cases.", "Between the atoms, a larger slab moved those differences in rev-vdW-DF2 by a mean 0.08 eV (4% of their mean size) and at most 0.37 eV, in 9 cases, and the formation energies by a mean 0.05 eV (4% of their mean size) and at most 0.20 eV, in 9 cases.", "With three times the starts, on the same potential, 1 of 119 states and 1 of 15 tops were new or over 0.05 eV lower."], "sites": [{"site_under_the_outermost_atoms_Å": 0.0, "the_guest_lies": "in the site", "formation_energy_eV": {"rev-vdW-DF2": -2.01, "RPBE": -1.85, "BEEF-vdW": -1.85, "r²SCAN+rVV10": -2.08, "range": "0.23 eV, 12% of their mean size", "signs": "agree"}, "energy_over_that_at_3.7_Å_eV": {"rev-vdW-DF2": -0.36, "RPBE": -0.17, "BEEF-vdW": -0.16, "r²SCAN+rVV10": -0.34, "range": "0.20 eV, 78% of their mean size", "signs": "agree"}, "in_rev-vdW-DF2": {"move_off_the_site_Å": 0.01, "height_over_the_clean_face's_outermost_atoms_Å": 0.01, "nearest_neighbours_Å": {"Rh": [2.65, 2.65, 2.65, 2.65, 2.69, 2.69, 2.69, 2.69]}, "bader_charge_e": 1.48, "largest_move_of_a_film_atom_Å": 0.02, "it_and_its_neighbours_Å": "Al 0.00 0.00 0.01; Rh 1.90 0.00 -1.83; Rh 0.00 1.90 -1.83; Rh 0.00 -1.90 -1.83; Rh -1.90 0.00 -1.83; Rh 1.90 1.90 0.01; Rh 1.90 -1.90 0.01; Rh -1.90 1.90 0.01; Rh -1.90 -1.90 0.01"}}, {"site_under_the_outermost_atoms_Å": 1.8, "the_guest_lies": "in the site", "formation_energy_eV": {"rev-vdW-DF2": -1.92, "RPBE": -1.96, "BEEF-vdW": -1.99, "r²SCAN+rVV10": -2.06, "range": "0.14 eV, 7% of their mean size", "signs": "agree"}, "energy_over_that_at_3.7_Å_eV": {"rev-vdW-DF2": -0.27, "RPBE": -0.28, "BEEF-vdW": -0.3, "r²SCAN+rVV10": -0.33, "range": "0.06 eV, 20% of their mean size", "signs": "agree"}, "in_rev-vdW-DF2": {"move_off_the_site_Å": 0.01, "height_over_the_clean_face's_outermost_atoms_Å": -1.84, "nearest_neighbours_Å": {"Rh": [2.62, 2.62, 2.62, 2.62, 2.68, 2.68, 2.68, 2.68, 2.69, 2.69, 2.69, 2.69]}, "bader_charge_e": 2.01, "largest_move_of_a_film_atom_Å": 0.03, "it_and_its_neighbours_Å": "Al 0.00 0.00 -1.84; Rh 1.88 0.00 -0.02; Rh 0.00 1.88 -0.02; Rh -1.88 0.00 -0.02; Rh 0.00 -1.88 -0.02; Rh 1.90 0.00 -3.73; Rh 0.00 1.90 -3.73; Rh 0.00 -1.90 -3.73; Rh -1.90 0.00 -3.73; Rh 1.90 1.90 -1.84; Rh 1.90 -1.90 -1.84; Rh -1.90 1.90 -1.84; Rh -1.90 -1.90 -1.84"}}, {"site_under_the_outermost_atoms_Å": 3.7, "the_guest_lies": "in the site", "formation_energy_eV": {"rev-vdW-DF2": -1.65, "RPBE": -1.69, "BEEF-vdW": -1.69, "r²SCAN+rVV10": -1.74, "range": "0.09 eV, 5% of their mean size", "signs": "agree"}, "in_rev-vdW-DF2": {"move_off_the_site_Å": 0.02, "height_over_the_clean_face's_outermost_atoms_Å": -3.75, "nearest_neighbours_Å": {"Rh": [2.68, 2.68, 2.68, 2.68, 2.69, 2.69, 2.69, 2.69, 2.71, 2.71, 2.71, 2.71]}, "bader_charge_e": 1.91, "largest_move_of_a_film_atom_Å": 0.02, "it_and_its_neighbours_Å": "Al 0.00 0.00 -3.75; Rh 1.90 0.00 -5.64; Rh 0.00 1.90 -5.64; Rh 0.00 -1.90 -5.64; Rh -1.90 0.00 -5.64; Rh -1.89 0.00 -1.83; Rh 0.00 1.89 -1.83; Rh 1.89 0.00 -1.83; Rh 0.00 -1.89 -1.83; Rh -1.91 1.91 -3.74; Rh 1.91 1.91 -3.74; Rh 1.91 -1.91 -3.74; Rh -1.91 -1.91 -3.74"}}], "run_times": ["rev-vdW-DF2 single points on a crystal at several volumes in VASP, 2 runs (1 atoms): 361 to 364 s each on 16 vCPUs (AMD EPYC).", "RPBE single points on a crystal at several volumes in VASP, 2 runs (1 atoms): 19 to 28 s each on 16 vCPUs (AMD EPYC, Intel Xeon).", "BEEF-vdW single points on a crystal at several volumes in VASP, 2 runs (1 atoms): 242 to 347 s each on 16 vCPUs (AMD EPYC, Intel Xeon).", "r²SCAN+rVV10 single points on a crystal at several volumes in VASP, 2 runs (1 atoms): 82 to 100 s each on 16 vCPUs (AMD EPYC).", "a search with the learned potential PET-MAD, 4 runs (48 atoms): 33 to 56 s each on 16 vCPUs (AMD EPYC, Intel Xeon).", "rev-vdW-DF2 relaxation of a slab in VASP, with the learned potential PET-MAD choosing the steps, 5 runs (48 atoms): 633 to 1,031 s each on 16 vCPUs (AMD EPYC, Intel Xeon).", "rev-vdW-DF2 single point on a slab in VASP, with Bader's charges by critic2, 4 runs (48 atoms): 874 to 1,736 s each on 16 vCPUs (AMD EPYC).", "RPBE, BEEF-vdW and r²SCAN+rVV10 single points on a slab in VASP, 4 runs (48 atoms): 3,431 to 5,088 s each on 16 vCPUs (AMD EPYC, Intel Xeon).", "rev-vdW-DF2 test for spin in VASP, 4 runs (48 atoms): 1,122 to 4,755 s each on 16 vCPUs (AMD EPYC, Intel Xeon)."]}